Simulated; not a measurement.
{"formula": "YScTeO6", "space_group": "P-31c", "property": "relaxed structure and formation energy", "method": {"name": "r²SCAN", "program": "dft", "known_error": "On oxides and halides in our tests, it missed measured formation enthalpies by 0.07 eV per atom and volumes by 1% on average. Its competing phases and elements may have used any of our builds. Put on one zero, their energies agreed within 0.13 meV per atom in nine of ten, but about one magnetic run in fifty ended in another state."}, "notes": ["A learned potential took the relaxation's first steps, and DFT finished it. No distortion of lower symmetry was looked for, except any that an order of spins or orbitals brings, so the crystal may be unstable against one.", "The values with spin–orbit coupling rest on a further run, with no atom moved. All the others leave it out.", "The hull is built from a list of measured and predicted phases of these elements, in the same method. Most of those were relaxed by a learned potential and then loosely by DFT, which in a few left the potential's cell as it was.", "In our tests the cohesive energies of 22 transition metals missed by 0.4 eV per atom on average, and a compound carries its elements' errors in proportion.", "Our list of phases has no other structure of this formula, so none was compared.", "The gap in r²SCAN is typically 20 to 30% too narrow, by our tests."], "values": {"formation_energy_eV_per_atom": -2.71, "energy_above_hull_meV_per_atom": 33, "cohesive_energy_eV_per_atom": 5.76, "band_gap_eV": 4.15, "gap_is_direct": true, "least_direct_gap_eV": 4.15, "density_g_per_cm3": 5.11, "volume_Å3_per_atom": 12.9, "magnetic_order": "none", "formation_energy_with_spin_orbit_eV_per_atom": -2.702, "band_gap_with_spin_orbit_eV": 4.15, "least_direct_gap_with_spin_orbit_eV": 4.15, "dimensions_of_bonding": 3, "is_polar": false, "nearest_neighbours_Å": {"Te–O": 1.93, "Sc–O": 2.1, "Y–O": 2.31}, "neighbours": {"Y": "6 O at 2.31 Å [YO₆ octahedron]", "Sc": "6 O at 2.10 Å [ScO₆ octahedron, angles 77 to 96°]", "Te": "6 O at 1.93 Å [TeO₆ octahedron]", "O": "1 Te at 1.93 Å, 1 Sc at 2.10 Å and 1 Y at 2.31 Å"}, "shortest_distances_of_other_pairs_Å": {"Y–Sc": 3.88}, "lowest_mixture_of_other_formulas": [{"formula": "Sc2TeO6", "space_group": "P321", "share_of_atoms": 0.5, "formation_energy_eV_per_atom": -2.696, "structure_is_from": "the Materials Project"}, {"formula": "Y2TeO6", "space_group": "P2_12_12_1", "share_of_atoms": 0.5, "formation_energy_eV_per_atom": -2.789, "structure_is_from": "the Materials Project"}], "energy_above_that_mixture_meV_per_atom": 33}, "structure": {"cell": {"a": 5.288, "c": 9.586}, "sites": [["Y", "2b", 0, 0, 0], ["Sc", "2c", "1/3", "2/3", 0.25], ["Te", "2d", "2/3", "1/3", 0.25], ["O", "12i", 0.0255, 0.3697, 0.6379]], "relaxed_in": "r²SCAN", "before_relaxation": {"source": "a calculated one from the Alexandria database", "space_group": "P-31c", "cell": {"a": 5.341, "c": 9.69}, "sites": [["Y", "2b", 0, 0, 0], ["Sc", "2c", "1/3", "2/3", 0.25], ["Te", "2d", "2/3", "1/3", 0.25], ["O", "12i", 0.024, 0.3689, 0.6377]]}}, "notes_on_the_results": {"notes": ["Through its 6 O, Y shares corners with 6 Sc and 6 Te. Through its 6 O, Sc shares edges with 3 Te, and corners with 6 Y. Through its 6 O, Te shares edges with 3 Sc, and corners with 6 Y.", "The formation energy is relative to hcp Y (ferromagnetic in r²SCAN, unlike the real metal; the moments lower that metal by about 40 meV per Y atom), hcp Sc (ferromagnetic in r²SCAN, unlike the real metal; the moments lower that metal by about 40 meV per Sc atom), trigonal Te and O₂ molecules.", "No moments survive from a start with parallel spins.", "The band gap is direct, at M."]}, "run_times": {"relaxation_and_ground_state": ["The learned potential PET-MAD, first guess at the structure, which DFT may not use (18 atoms): 11 s on 4 vCPUs (Intel Xeon).", "r²SCAN single point, 3 runs (18 atoms): from 7 s (32 k-points) to 15 s (196 k-points) on 4 vCPUs (AMD EPYC), summing to 34 s.", "r²SCAN relaxation (18 atoms, 48 k-points, 5 steps): 17 s on 4 vCPUs (AMD EPYC).", "r²SCAN single point with band energies (18 atoms, 48 k-points, bands at 53 k-points): 9 s on 16 vCPUs (AMD EPYC).", "r²SCAN single point with band energies (18 atoms, 48 k-points, bands at 9 k-points): 10 s on 4 vCPUs (AMD EPYC).", "r²SCAN+SOC single point with band energies (18 atoms, 32 k-points, bands at 7 k-points): 10 s on 16 vCPUs (AMD EPYC).", "Together these used 9.9 vCPU-minutes."]}}